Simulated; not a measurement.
{"formula": "Ni3Pt", "space_group": "Pmmm", "property": "magnetic ground state among collinear orders", "method": {"name": "r²SCAN", "program": "dft", "known_error": "On metals of V to Ni other than oxides and halides in our tests, it told rightly whether a magnet has a net moment or is an antiferromagnet in 82 of 96, made strong magnets' net moments 14% too large on average, and gave moments to 13 of 22 that have no magnetic order. Its competing phases and elements may have used one too. Put on one zero, their energies agreed within 0.13 meV per atom in nine of ten, but about one magnetic run in fifty ended in another state."}, "notes": ["The moments are spins alone, and a site's is that within a sphere whose radius is about 0.4 of its atom's shortest bond.", "A label such as Ni1 counts that element's sites, in the structure's order.", "The values with spin–orbit coupling rest on a further run, with no atom moved and the spins started along c. All the others leave it out.", "Moments that are too large can reverse the polarisation's sign, as they do in iron.", "In our tests r²SCAN made most magnetic metals' net moments too large, a few by over half. A weak moment can be several times too large, and even a large one may not be real."], "caution": "Some of these results are doubtful; see the notes after them.", "values": {"magnetic_order": "ferromagnetic", "kind_of_order_is_decided_in_this_method": true, "net_moment_μB_per_formula_unit": 2.81, "magnetisation_T": 0.69, "site_moments_μB": {"Ni1": 0.88, "Ni2": 0.9, "Pt": 0.37}, "spin_polarisation_at_fermi_level_percent": -74, "with_spin_orbit": {"sizes_of_spin_moments_μB": {"Ni": 0.88, "Pt": 0.36}, "net_spin_moment_μB_per_formula_unit": 2.76}, "without_it_on_the_same_k_points": {"sizes_of_spin_moments_μB": {"Ni": 0.89, "Pt": 0.37}, "net_spin_moment_μB_per_formula_unit": 2.8}, "list_of_orders": [{"order": "parallel spins", "energy_meV_per_magnetic_atom": 0}, {"order": "spins opposed in none of the Ni2–Ni2 pairs at 2.41 Å, none of the Ni1–Ni2 pairs at 2.51 Å, none of the Ni2–Ni2 pairs at 2.62 Å and all at 2.73 Å (no moment on Pt)", "energy_meV_per_magnetic_atom": 39}, {"order": "spins opposed in none of the Ni2–Ni2 pairs at 2.41 Å, half of the Ni1–Ni2 pairs at 2.51 Å, none of the Ni2–Ni2 pairs at 2.62 Å and all at 2.73 Å (no moment on Pt)", "energy_meV_per_magnetic_atom": 77}, {"order": "spins opposed in all of the Ni2–Ni2 pairs at 2.41 Å, half of the Ni1–Ni2 pairs at 2.51 Å, all of the Ni2–Ni2 pairs at 2.62 Å and all at 2.73 Å (0.4 to 0.8 μB on Ni and 0.1 μB on Pt)", "energy_meV_per_magnetic_atom": 93}]}, "measured": ["Measured on Ni0.75Pt0.25 (alloy): saturation moment per atom 0.44 μB."], "structure": {"cell": {"a": 2.622, "b": 3.531, "c": 5.146}, "sites": [["Ni", "1a", 0, 0, 0], ["Ni", "2t", 0.5, 0.5, 0.2346], ["Pt", "1c", 0, 0, 0.5]], "relaxed_in": "r²SCAN", "starting_structure": "a calculated one from the Alexandria database"}, "ground_state": {"method": "r²SCAN", "program": "dft", "energy_above_hull_meV_per_atom": 34}, "notes_on_the_results": {"notes": ["By their coarse meshes of k-points, the list's energies can be several meV off.", "The polarisation is averaged over about 0.1 eV, and is negative since it favours the minority spin.", "The crystal lies 34 meV per atom above another structure of this formula, one from the Materials Project in space group Pm-3m.", "This is the lowest state found from 25 collinear starts. The list's distances and energies, per Ni, are from rougher runs with fewer k-points, on the structure relaxed from parallel spins. With the two compared states relaxed and with the full k-points, the best other state lies 39 meV per Ni higher. The list leaves out further states, from +78 up."]}}